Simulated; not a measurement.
{"molecule": "Mo(O)Et", "what": "The cross section and rate for the ionisation of ethyloxomolybdenum by electrons, with its polarisability, in the gas", "formula": "C2H5MoO", "ligands": {"Et": "ethyl"}, "about": "Each species is calculated as one molecule in vacuum, in its lowest form found. Molecules are chosen to fill series, and some have never been made.", "series": ["The ions of Mo(O)X, in the gas", "The ions of MoOₙEt, in the gas"], "method": {"structure": "The lowest form found of the neutral, a quartet, from starts that the learned potential OrbMol-v2 proposed. It was relaxed in ωB97X-D3(BJ), in PySCF.", "cross_section": "The binary-encounter-Bethe (BEB) model of Kim and Rudd (Phys. Rev. A 50, 3954), a formula with no fitted constant, on the binding and kinetic energies of Hartree–Fock orbitals from PySCF 2.15.1. Those are in def2-TZVP. The level with the largest share (98%) of the orbital that ωB97X-D3(BJ)'s ion lacks is moved to ωB97M-V's vertical ionisation energy, as is any that lies above that, and the others keep Hartree–Fock's energies, which are often too deep. The rates depend strongly on those levels, so they're rougher than the peak. It's the total over all the ions that a collision gives, but leaves out excitation followed by autoionisation. Orbitals of like energies are listed together. Atoms beyond Ne have that basis uncontracted, and SBKJC core potentials, after Huo and Kim (Chem. Phys. Lett. 319, 576). Ionisation from those cores is left out.", "on_G₀W₀'s_levels": "The same sum, on ωB97X-D3(BJ)'s orbitals in that basis, with their binding energies from PySCF's G₀W₀ (density-fitted, by analytic continuation), and with no level moved. Each estimates a band of the photoelectron spectrum, without spin–orbit coupling, though beyond about 20 eV a real band often breaks up into satellites. Levels that DFT puts deeper than 40 eV only keep DFT's energies, and are marked so. A level's make-up is Löwdin's, in the free atoms' orbitals. Each spin has levels of its own, which only roughly stand for the ion's multiplets.", "dipole_and_polarisability": "ωB97M-V without its VV10 term, in PySCF, with all electrons in x2c-TZVPPall and diffuse functions. The polarisability is the electronic part alone, from the dipole in small static fields."}, "checks_against_measurements": ["On 1 measured peak cross section of a transition metal's compound, BEB on Hartree–Fock's levels is off by 0.30 Å² (2.0%), but that is too few to judge. BEB on G₀W₀'s levels is off by 9.7%.", "The rates, and the cross sections away from the peak, aren't checked.", "On 23 measured first photoelectron bands of transition metals' compounds (mostly closed shells), G₀W₀ is off by a mean of 0.25 eV (2.6%) and at most 0.7 eV, which passes the limit of 5% that was set beforehand. Their deeper levels aren't checked.", "On 16 measured polarisabilities (of hydrides, halides, three metallocenes and OsO4), ωB97M-V is off by a mean of 0.31 Å³ (3.6%), which passes the limit of 6% that was set beforehand, as do its trends. It had no case like this one, so this counts as unchecked."], "vertical_ionisation_energy_eV": {"ωB97M-V": 7.24, "PBE0-D3(BJ)": 7.33, "r²SCAN-D4": 7.4, "B2GP-PLYP-D3(BJ)": 7.2, "CCSD(T)": 7.3}, "Hartree–Fock_orbitals_[binding_eV,kinetic_eV,electrons]": [[8.1, 31.8, 1, "moved to the ionisation energy"], [9.3, 41.8, 1], [10.4, 35.5, 1], [11.2, 52.9, 1], [11.7, 47.7, 1], [12.0, 48.4, 1], [13.9, 43.6, 2], [14.1, 57.6, 1], [14.2, 43.5, 1], [14.4, 37.6, 1], [14.4, 62.4, 1], [14.9, 39.9, 1], [15.0, 54.5, 1], [15.3, 32.6, 1], [16.9, 28.0, 2], [17.3, 25.0, 2], [23.1, 33.6, 2], [28.4, 35.4, 2], [31.6, 80.2, 1], [33.5, 84.7, 1], [47.8, 51.2, 2], [50.7, 49.4, 1], [53.9, 49.6, 3], [80.5, 33.1, 1], [84.5, 32.6, 1], [305.8, 435.9, 4], [559.2, 794.6, 2]], "BEB_cross_section_Å²": {"8 eV": 0.108, "10 eV": 0.443, "12 eV": 0.957, "15 eV": 2.04, "20 eV": 4.46, "30 eV": 7.93, "50 eV": 10.8, "70 eV": 11.5, "100 eV": 11.3, "200 eV": 9.18, "500 eV": 5.49, "1000 eV": 3.35}, "its_peak": {"eV": 77, "Å²": 11.6}, "BEB_rate_coefficient_for_Maxwellian_electrons_m³_per_s": {"kT = 2 eV": {"value": 5.7e-16, "with_the_methods'_highest_and_lowest_ionisation_energies": [5.3e-16, 5.9e-16]}, "kT = 3 eV": {"value": 3.3e-15, "with_the_methods'_highest_and_lowest_ionisation_energies": [3.2e-15, 3.4e-15]}, "kT = 5 eV": {"value": 1.8e-14, "with_the_methods'_highest_and_lowest_ionisation_energies": [1.7e-14, 1.8e-14]}, "kT = 10 eV": {"value": 8.3e-14, "with_the_methods'_highest_and_lowest_ionisation_energies": [8.2e-14, 8.3e-14]}}, "on_G₀W₀'s_levels": {"G₀W₀_levels_[binding_eV,kinetic_eV,electrons,make-up]": [[7.4, 33.1, 1, "39% Mo 5s, 31% Mo 4d"], [8.2, 47.1, 1, "54% Mo 4d, 21% C 2p"], [8.9, 52.8, 1, "94% Mo 4d"], [9.5, 38.6, 1, "59% C 2p"], [10.1, 43.1, 1, "48% Mo 4d, 38% C 2p"], [11.8, 57.9, 1, "70% O 2p"], [12.1, 53.3, 2, "64% O 2p, 23% Mo 4d"], [12.2, 62.7, 1, "69% O 2p, 23% Mo 4d"], [12.5, 51.5, 1, "48% O 2p"], [12.5, 61.1, 1, "61% O 2p, 29% Mo 4d"], [13.3, 33.0, 2, "46% C 2p, 36% H 1s"], [14.1, 32.1, 2, "64% C 2p, 24% H 1s"], [15.7, 28.0, 2, "58% C 2p, 29% H 1s"], [16.2, 25.3, 2, "64% C 2p, 29% H 1s"], [20.6, 34.6, 2, "38% C 2s, 35% H 1s"], [24.8, 36.6, 2, "58% C 2s, 29% H 1s"], [27.0, 83.7, 2, "81% O 2s"], [44.1, 50.8, 2, "99% Mo 4p", "DFT's"], [46.4, 49.8, 3, "97% Mo 4p", "DFT's"], [47.1, 49.3, 1, "93% Mo 4p", "DFT's"], [72.0, 33.1, 1, "97% Mo 4s", "DFT's"], [73.6, 33.0, 1, "97% Mo 4s", "DFT's"], [280.0, 435.5, 4, "99% C 1s", "DFT's"], [522.8, 793.9, 2, "100% O 1s", "DFT's"]], "BEB_cross_section_Å²": {"8 eV": 0.0829, "10 eV": 0.602, "12 eV": 1.37, "15 eV": 3.01, "20 eV": 5.91, "30 eV": 9.83, "50 eV": 12.9, "70 eV": 13.5, "100 eV": 13.2, "200 eV": 10.5, "500 eV": 6.24, "1000 eV": 3.79}, "its_peak": {"eV": 74, "Å²": 13.5}, "BEB_rate_coefficient_for_Maxwellian_electrons_m³_per_s": {"kT = 2 eV": 7.7e-16, "kT = 3 eV": 4.6e-15, "kT = 5 eV": 2.4e-14, "kT = 10 eV": 1e-13}, "agreement": "Its first level, at 7.37 eV, is 2% above ωB97M-V's vertical ionisation energy. Its peak is 17% above that on Hartree–Fock's levels, and its rate at kT = 3 eV is 37% above theirs."}, "in_ωB97M-V": {"dipole_moment_D": 3.98, "mean_polarisability_Å³": 11.5}, "atoms_in_ωB97X-D3(BJ)_Å": "Mo 0.000 0.000 0.000; O -0.017 -0.283 -1.650; C 1.392 -0.512 2.047; C 1.614 0.713 1.162; H 1.252 -0.287 3.105; H 0.431 -1.076 1.802; H 2.166 -1.269 1.933; H 1.399 1.650 1.681; H 2.602 0.758 0.712", "run_times": ["ωB97X-D3(BJ) relaxations of a neutral species, with its vibrations, and its single points in four functionals and with spin–orbit coupling, and its ions at that structure, its Hartree–Fock orbitals and its dipole in small fields, in PySCF (9 atoms): 1,117 s on 4 vCPUs (AMD EPYC).", "ωB97X-D3(BJ) single points of a neutral and its cation, with the neutral's Hartree–Fock orbitals and G0W0 levels, in PySCF (9 atoms): 72 s on 4 vCPUs (Intel Xeon)."]}